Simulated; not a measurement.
{"formula": "LiBO2", "space_group": "P2_1/c", "property": "relaxed structure and ground state", "method": {"name": "LDA", "program": "dft", "in_general": "The crystal is relaxed with density functional theory in a plane-wave PAW code, using LDA, the local density approximation, with spin. DFT starts from a learned potential's guess (PET-MAD or PET-OMat) where that lies near the starting structure, and from the starting structure too where the guess goes far. A few collinear magnetic orders are tried wherever a moment survives, and the relaxation keeps the starting symmetry unless such an order lowers it. All this is at 0 K, for perfectly ordered crystals, without zero-point energy, spin–orbit coupling, a Hubbard U or long-range dispersion forces.", "caveats": ["Its PAW files were made for PBE, and in tests two programs' LDA formation energies typically differed by 0.01 eV per atom, and by 0.02 in oxides."]}, "values": {"volume_Å3_per_atom": 8.57, "density_g_per_cm3": 2.41, "formation_energy_eV_per_atom": -2.647, "band_gap_eV": 6.0, "least_direct_gap_eV": 6.0, "magnetic_order": "none"}, "structure": {"cell": {"a": 5.832, "b": 4.324, "c": 6.135, "beta": 117.64}, "sites": [["Li", "4e", 0.0712, 0.2084, 0.1627], ["B", "4e", 0.3765, 0.6744, 0.2306], ["O", "4e", 0.1473, 0.7223, 0.692], ["O", "4e", 0.415, 0.1461, 0.7433]], "relaxed_in": "LDA", "starting_structure": "a measured one from the Crystallography Open Database", "before_relaxation": {"space_group": "P2_1/c", "cell": {"a": 5.838, "b": 4.348, "c": 6.449, "beta": 115.12}, "sites": [["Li", "4e", 0.0678, 0.2131, 0.1563], ["B", "4e", 0.3767, 0.6735, 0.228], ["O", "4e", 0.1452, 0.7259, 0.6831], ["O", "4e", 0.4154, 0.145, 0.7408]]}}, "measured": ["Measured at an unlisted temperature: a = 5.838 Å, b = 4.348 Å, c = 6.449 Å and β = 115.12° (Zachariasen, Acta Crystallographica 17, 749, 1964; COD 2310701). The relaxed volume is 7.5% smaller. In the measured cell, the relaxed fractional coordinates put every atom within 0.06 Å of its measured place."], "notes_on_the_results": {"notes": ["Relaxed LiBO₂: space group P2_1/c, 16 atoms in the primitive cell, 8.57 Å³ per atom, 2.41 g/cm³", "Neighbours: Li has 5 O (4 at 1.89 to 1.95 and 1 at 2.49 Å). B has 3 O (1 at 1.32, 1 at 1.39 and 1 at 1.40 Å). O1 has 1 B at 1.32 Å and 4 Li (3 at 1.89 to 1.95 and 1 at 2.49 Å). O2 has 2 B at 1.39 and 1.40 Å (132° apart) and 1 Li at 1.93 Å. The shortest Li–Li distance is 2.53 Å and Li–B 2.59 Å.", "Formation energy: −2.647 eV per atom, from bcc Li (space group Im-3m), α-rhombohedral B (space group R-3m) and O₂ molecules.", "Magnetism: no moments survive from a start with parallel spins.", "Band gap (LDA): 6.00 eV, direct, at Γ."]}, "run_times": {"this_calculation": ["LDA single point, 2 runs (16 atoms): 7 s (72 k-points, spin-polarised) and 8 s (288 k-points) on 4 vCPUs (Intel Xeon).", "LDA relaxation (16 atoms, 72 k-points, 8 steps): 7 s on 4 vCPUs (Intel Xeon).", "LDA single point with band energies, 2 runs (16 atoms, 72 k-points): 6 s (bands at 49 k-points) and 9 s (bands at 136 k-points) on 4 vCPUs (Intel Xeon).", "Together these used 2.5 vCPU-minutes."]}}